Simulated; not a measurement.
{"material": "ZrO2 with Ca on 3.12% of the cation sites, compensating vacancies on 1.56% of the O sites and uncompensated vacancies on 3.12% of the O sites, stress-free", "series": ["ZrO2 with 1 Ca on cation sites, 1 anion vacancy and n uncompensated anion vacancies, in a cell of 32 formula units, stress-free: the number n changes", "Fluorite oxides with 1 Ca on cation sites, 1 anion vacancy and 2 uncompensated anion vacancies, in a cell of 32 formula units, stress-free: the host changes", "ZrO2 with 1 X on cation sites, 1 anion vacancy and 2 uncompensated anion vacancies, in a cell of 32 formula units, stress-free: the element X changes"], "method": "Plane-wave PAW DFT in our DFT code, with static nuclei, in a neutral periodic cell of 32 formula units, Zr31CaO61. Structures were searched with the learned potential PET-MAD, which also proposed the steps, and relaxed on r²SCAN+rVV10's forces at the k-point (¼, ¼, ¼). Values in r²SCAN, PBEsol and LDA are each relaxed again in that functional, on its own lattice, and HSE06's are single points on the r²SCAN+rVV10 structures. Energies, gaps and charges are taken on four k-points that include Γ, after a search for lower electronic states, which also tries spin in the main method, and in the others if the gap is narrow. A gap is between the last filled and the first empty level there, a defect's included. The smooth cutoff is centred at 570 eV, or 510 eV in HSE06. The cell's edges are free and its angles held, but for the monoclinic phase's own. The polar phase's long axis is a, its polar and spacer layers alternate along b, and its polar axis is c. Space groups are those of the pure oxides. Each phase was tested for a plateau by relaxing its atoms further, towards 0.001 eV/Å, and then its cell if they moved, and any fall of over 0.5 meV per formula unit was kept. The cations are in one fixed quasi-random arrangement. Coordinations are Hoppe's effective ones, with their weighted bond lengths. PET-MAD tried each compensating vacancy or guest anion on each site in turn, separately in each stress-free phase. Uncompensated vacancies were put in one at a time, and r²SCAN+rVV10 tried each on every distinct site of each stress-free phase. The search for the tetragonal phase leans against forms in which Hf and Zr lose their eighth bond, and of two searches for a sevenfold phase, one that keeps it whole is preferred to one that half collapses. Two cells' levels are lined up by the mean electrostatic potential at their O atoms. There is no vibrational, surface or interface energy.", "known_errors": ["The checks against measurements give mean differences, for r²SCAN+rVV10 unless another method is named. Our marks were set beforehand. A value's is in brackets, and changes between compositions or stresses have to be within 50% of their size, with 80% going the right way.", "The polar phase's lattice constants, against measured ones of HfO2 with Ce, Y or Zr and of ZrO2: 0.6% off on 16 values (mark 1%). This met our marks.", "The HSE06 gap, against a film of Hf0.5Zr0.5O2: 6% too high on 1 value (mark 10%). This met our marks.", "The tetragonal phase's energy over the monoclinic's at 0 K, against the heats of that change in hot HfO2 and ZrO2: 28% too high on 2 values (mark 30%); the change is 98% off. This missed our marks.", "Whether the dopants with which one lab found a high remanent polarisation (Y, La, Sr, Ba, Nd, Sm and Er) favour polar over monoclinic HfO2, at 6.25%, more than those with a low one (Al, Ga, In, Mg, Co and Ni): 42 of 42 pairs go the right way. This met our marks. The order within either group wasn't tested.", "Which way HfO2's phases move with more Y, Sr, Ba, Mg or Ce, against experiment: 5 of 6 go the right way. This met our marks. The wrong one is Mg's.", "Other dopants weren't checked, nor the effects of vacancies or strain.", "VASP's r²SCAN+rVV10 differs by 6% on 23 energies (of 36 meV per formula unit on average).", "In undoped crystals, on 33 energies (of 47 meV per formula unit on average), the differences from the RPA are 6% for r²SCAN+rVV10, 33% for r²SCAN, 13% for PBEsol, 35% for LDA and 50% for HSE06.", "A doped cell's stress-free phases are searched twice, the second time harder. So a lower form may remain.", "Another quasi-random arrangement of the dopants changed 84 energies between phases by 24% on average, and 28 meV per formula unit at most."], "doubts": ["Some of these results are doubtful; see the notes after them."], "energy_over_the_polar_phase_meV_per_formula_unit": {"monoclinic (P2₁/c)": {"methods_agree_on_the_sign": "yes"}, "antipolar orthorhombic (Pbca)": {"r²SCAN+rVV10": -11.3, "r²SCAN": -7.3, "PBEsol": -9.5, "LDA": -11.5, "HSE06": -4.3, "methods_agree_on_the_sign": "yes"}, "tetragonal (P4₂/nmc)": {"r²SCAN+rVV10": 7.1, "r²SCAN": 12.3, "PBEsol": 7.8, "LDA": -9.4, "HSE06": 13.4, "methods_agree_on_the_sign": "no"}}, "lowest_of_these": {"r²SCAN+rVV10": "monoclinic", "r²SCAN": "monoclinic", "PBEsol": "monoclinic", "LDA": "monoclinic", "HSE06": "monoclinic"}, "changes": {"from": "ZrO2 with Ca on 3.12% of the cation sites and compensating vacancies on 1.56% of the O sites, stress-free", "the monoclinic (P2₁/c) phase's energy over the polar phase's, in meV per formula unit": {"methods_agree_on_the_sign": "yes"}, "the antipolar orthorhombic (Pbca) phase's energy over the polar phase's, in meV per formula unit": {"r²SCAN+rVV10": 0.6, "r²SCAN": 1.3, "PBEsol": -0.1, "LDA": -0.5, "HSE06": 2.0, "methods_agree_on_the_sign": "too close to tell"}, "the tetragonal (P4₂/nmc) phase's energy over the polar phase's, in meV per formula unit": {"r²SCAN+rVV10": -6.5, "r²SCAN": -6.5, "PBEsol": -5.8, "LDA": -5.1, "HSE06": -6.5, "methods_agree_on_the_sign": "yes"}, "the polar phase's gap, in eV": {"r²SCAN+rVV10": -2.4, "r²SCAN": -2.44, "PBEsol": -2.29, "LDA": -2.31, "HSE06": -2.94, "methods_agree_on_the_sign": "yes"}, "the polar phase's last filled and first empty levels, in eV": {"HSE06": [2.88, -0.07]}}, "phases": {"polar orthorhombic (Pca2₁)": {"search": "The last vacancy had 62 distinct sites, and r²SCAN+rVV10 refined 6.", "r²SCAN+rVV10": {"a_b_c_A": [5.271, 5.062, 5.089], "volume_per_cation_site_A3": 33.95, "by_element": {"Ca": {"coordination": 5.9, "bond_A": 2.3, "bader_charge_e": 1.58}, "Zr": {"coordination": 6.4, "bond_A": 2.14, "bader_charge_e": 2.61}, "O": {"coordination": 3.4, "bond_A": 2.142, "bader_charge_e": -1.35}}, "mean_anion_shifts_from_fluorite_A": {"tetragonal_along_a": 0.355, "polar_along_c": 0.276, "antipolar_along_c": 0.274}, "rms_shift_from_the_pure_phase_A": 0.09}, "r²SCAN": {"a_b_c_A": [5.286, 5.074, 5.103]}, "PBEsol": {"a_b_c_A": [5.256, 5.051, 5.076]}, "LDA": {"a_b_c_A": [5.212, 5.016, 5.036]}, "gap_eV": {"r²SCAN+rVV10": 1.49, "r²SCAN": 1.51, "PBEsol": 1.2, "LDA": 1.15, "HSE06": 2.08}, "lowest_sites_found": [{"what": "anion vacancy", "bonded_sites": ["Zr", "Zr", "Zr", "Zr"], "nearest_vacancy_A": 4.2}, {"what": "anion vacancy", "bonded_sites": ["Zr", "Zr", "Zr", "Zr"], "nearest_dopant_A": 5.7, "nearest_vacancy_A": 3.9}, {"what": "anion vacancy", "bonded_sites": ["Ca", "Zr", "Zr"], "nearest_dopant_A": 2.0, "nearest_vacancy_A": 3.9}]}, "monoclinic (P2₁/c)": {"search": "The last vacancy had 62 distinct sites, and r²SCAN+rVV10 refined 6.", "r²SCAN+rVV10": {"a_b_c_A": [5.288, 5.131, 5.229], "angles_deg": [90.0, 90.0, 98.9], "volume_per_cation_site_A3": 35.04, "by_element": {"Ca": {"coordination": 5.0, "bond_A": 2.288, "bader_charge_e": 1.5}, "Zr": {"coordination": 6.5, "bond_A": 2.139, "bader_charge_e": 2.6}, "O": {"coordination": 3.4, "bond_A": 2.141, "bader_charge_e": -1.35}}}, "r²SCAN": {"a_b_c_A": [5.327, 5.157, 5.222], "angles_deg": [90.0, 90.0, 99.1]}, "PBEsol": {"a_b_c_A": [5.293, 5.132, 5.207], "angles_deg": [90.0, 90.0, 99.3]}, "LDA": {"a_b_c_A": [5.237, 5.088, 5.177], "angles_deg": [90.0, 90.0, 99.2]}, "last_filled_and_first_empty_levels'_shifts_from_the_polar_phase_eV": {"HSE06": [0.86, -0.07]}, "lowest_sites_found": [{"what": "anion vacancy", "bonded_sites": ["Zr", "Zr", "Zr", "Zr"], "nearest_dopant_A": 6.0, "nearest_vacancy_A": 4.3}, {"what": "anion vacancy", "bonded_sites": ["Ca", "Zr", "Zr"], "nearest_dopant_A": 2.0, "nearest_vacancy_A": 2.9}, {"what": "anion vacancy", "bonded_sites": ["Ca", "Zr", "Zr"], "nearest_dopant_A": 2.1, "nearest_vacancy_A": 2.9}]}, "antipolar orthorhombic (Pbca)": {"search": "The last vacancy had 62 distinct sites, and r²SCAN+rVV10 refined 6.", "r²SCAN+rVV10": {"a_b_c_A": [5.26, 5.035, 5.084], "volume_per_cation_site_A3": 33.67, "by_element": {"Ca": {"coordination": 6.0, "bond_A": 2.304, "bader_charge_e": 1.58}, "Zr": {"coordination": 6.5, "bond_A": 2.143, "bader_charge_e": 2.6}, "O": {"coordination": 3.4, "bond_A": 2.144, "bader_charge_e": -1.35}}}, "r²SCAN": {"a_b_c_A": [5.269, 5.049, 5.1]}, "PBEsol": {"a_b_c_A": [5.247, 5.025, 5.072]}, "LDA": {"a_b_c_A": [5.21, 4.988, 5.029]}, "gap_eV": {"r²SCAN+rVV10": 1.62, "r²SCAN": 1.66, "PBEsol": 1.34, "LDA": 1.26}, "last_filled_and_first_empty_levels'_shifts_from_the_polar_phase_eV": {"HSE06": [-0.17, -0.05]}, "lowest_sites_found": [{"what": "anion vacancy", "bonded_sites": ["Zr", "Zr", "Zr", "Zr"], "nearest_dopant_A": 5.4, "nearest_vacancy_A": 4.2}, {"what": "anion vacancy", "bonded_sites": ["Zr", "Zr", "Zr", "Zr"], "nearest_dopant_A": 5.7, "nearest_vacancy_A": 4.3}, {"what": "anion vacancy", "bonded_sites": ["Ca", "Zr", "Zr"], "nearest_dopant_A": 2.0, "nearest_vacancy_A": 4.2}]}, "tetragonal (P4₂/nmc)": {"search": "The last vacancy had 62 distinct sites, and r²SCAN+rVV10 refined 6.", "r²SCAN+rVV10": {"a_b_c_A": [5.181, 5.085, 5.087], "volume_per_cation_site_A3": 33.51, "by_element": {"Ca": {"coordination": 6.8, "bond_A": 2.331, "bader_charge_e": 1.58}, "Zr": {"coordination": 6.5, "bond_A": 2.153, "bader_charge_e": 2.62}, "O": {"coordination": 3.4, "bond_A": 2.157, "bader_charge_e": -1.36}}, "rms_shift_from_the_pure_phase_A": 0.13, "share_of_Hf_and_Zr_with_eight_bonds_of_those_that_vacancies_allow": 1}, "r²SCAN": {"a_b_c_A": [5.204, 5.097, 5.098]}, "PBEsol": {"a_b_c_A": [5.159, 5.073, 5.074]}, "LDA": {"a_b_c_A": [5.097, 5.035, 5.036]}, "gap_eV": {"r²SCAN+rVV10": 1.13, "r²SCAN": 1.13, "PBEsol": 0.85, "LDA": 0.79, "HSE06": 1.74}, "last_filled_and_first_empty_levels'_shifts_from_the_polar_phase_eV": {"HSE06": [0.72, 0.39]}, "lowest_sites_found": [{"what": "anion vacancy", "bonded_sites": ["Ca", "Zr", "Zr", "Zr"], "nearest_dopant_A": 2.1, "nearest_vacancy_A": 3.3}, {"what": "anion vacancy", "bonded_sites": ["Zr", "Zr", "Zr", "Zr"], "nearest_dopant_A": 4.1, "nearest_vacancy_A": 3.6}, {"what": "anion vacancy", "bonded_sites": ["Zr", "Zr", "Zr", "Zr"], "nearest_dopant_A": 4.1, "nearest_vacancy_A": 3.3}]}, "non-polar orthorhombic (Pbcn)": {"not_found": "The Pbcn phase wasn't found with fewer vacancies, so there was no cell to put these in."}}, "r²SCAN+rVV10_structure_of_the_polar_phase": {"cell_A": [[10.543, 0.0, 0.0], [0.0, 10.125, 0.0], [0.0, 0.0, 10.178]], "fractional_positions": {"Ca": "0.0121 0.0061 0.0033", "Zr": "0.0178 0.0098 0.4979; 0.9863 0.2413 0.2474; 0.9871 0.2411 0.7505; 0.0161 0.5116 0.0009; 0.0157 0.5082 0.4999; 0.9871 0.7427 0.2535; 0.9879 0.7336 0.7326; 0.2344 0.0105 0.2493; 0.2319 0.0088 0.7501; 0.2629 0.2382 0.9974; 0.2656 0.2418 0.4990; 0.2352 0.5097 0.2505; 0.2351 0.5075 0.7521; 0.2657 0.7452 0.9983; 0.2690 0.7438 0.5009; 0.5172 0.0089 0.9963; 0.5174 0.0120 0.4983; 0.4840 0.2434 0.2486; 0.4838 0.2404 0.7487; 0.5094 0.5039 0.0029; 0.5180 0.5078 0.5001; 0.4835 0.7437 0.2517; 0.4858 0.7429 0.7504; 0.7386 0.0129 0.2457; 0.7371 0.0100 0.7462; 0.7672 0.2396 0.9999; 0.7686 0.2429 0.4979; 0.7370 0.5058 0.2522; 0.7327 0.5045 0.7600; 0.7449 0.7358 0.0166; 0.7651 0.7453 0.5007", "O": "0.1373 0.1491 0.1294; 0.1176 0.1460 0.3758; 0.1337 0.1450 0.6228; 0.1242 0.1551 0.8695; 0.0658 0.4144 0.1802; 0.1846 0.4112 0.4300; 0.0648 0.4138 0.6814; 0.1837 0.4136 0.9338; 0.1352 0.6468 0.1253; 0.1173 0.6451 0.3767; 0.1377 0.6432 0.6242; 0.1107 0.6447 0.8746; 0.0739 0.9054 0.1976; 0.1886 0.9135 0.4368; 0.0655 0.9110 0.6797; 0.1831 0.9014 0.9200; 0.3868 0.1061 0.1236; 0.3684 0.1089 0.3738; 0.3851 0.1069 0.6237; 0.3679 0.1026 0.8742; 0.3197 0.3447 0.1787; 0.4344 0.3417 0.4306; 0.3158 0.3408 0.6802; 0.4327 0.3370 0.9287; 0.3896 0.6100 0.1271; 0.3668 0.6073 0.3765; 0.3891 0.6073 0.6262; 0.3625 0.6075 0.8760; 0.3226 0.8457 0.1758; 0.4358 0.8438 0.4272; 0.3208 0.8412 0.6790; 0.4370 0.8415 0.9262; 0.6313 0.1434 0.1239; 0.6180 0.1446 0.3719; 0.6351 0.1460 0.6234; 0.6157 0.1420 0.8732; 0.5679 0.4152 0.1829; 0.6822 0.4086 0.4313; 0.5665 0.4105 0.6836; 0.6816 0.4098 0.9334; 0.6169 0.6449 0.3718; 0.6448 0.6398 0.6295; 0.6083 0.6425 0.8867; 0.5832 0.8925 0.1620; 0.6852 0.9112 0.4233; 0.5720 0.9066 0.6732; 0.6954 0.9084 0.9227; 0.8767 0.1143 0.1289; 0.8685 0.1061 0.3747; 0.8852 0.1086 0.6232; 0.8620 0.1150 0.8686; 0.8182 0.3434 0.1779; 0.9344 0.3410 0.4270; 0.8199 0.3510 0.6722; 0.9281 0.3519 0.9236; 0.8765 0.6084 0.1251; 0.8658 0.6047 0.3859; 0.8636 0.6362 0.8706; 0.8291 0.8478 0.1656; 0.9333 0.8414 0.4297; 0.8237 0.8384 0.6801"}}, "notes_on_the_results": {"doubts": ["The search for electronic states lowered the monoclinic phase by 0.28 eV a cell in r²SCAN+rVV10, 0.30 eV a cell in r²SCAN, 0.13 eV a cell in PBEsol, 0.03 eV a cell in LDA and 0.31 eV a cell in HSE06. The lower energy is used, but the atoms weren't relaxed again in that state."]}, "run_times": ["one phase's search with PET-MAD, and its r²SCAN+rVV10 relaxations in our DFT code, 10 runs (95 atoms): 512 to 3,017 s each on 4 vCPUs (AMD EPYC).", "r²SCAN+rVV10 single points in our DFT code with a vacancy on each distinct site, and relaxations with steps from PET-MAD, 8 runs (93 to 94 atoms): 1,132 to 3,770 s each on 8 vCPUs (AMD EPYC, Intel Xeon).", "tighter r²SCAN+rVV10 relaxations of the phases in our DFT code, 4 runs (93 atoms): 89 to 261 s each on 8 vCPUs (AMD EPYC, Intel Xeon).", "r²SCAN+rVV10 single points in our DFT code, with a search for lower electronic states and Bader charges (93 atoms): 2,818 s on 8 vCPUs (AMD EPYC 9755).", "the phases, bands and saddle relaxed again in r²SCAN, in our DFT code, with steps from PET-MAD (93 atoms): 3,498 s on 8 vCPUs (AMD EPYC 9755).", "tighter r²SCAN relaxations of the phases in our DFT code (93 atoms): 233 s on 8 vCPUs (AMD EPYC 9755).", "r²SCAN single points in our DFT code, with a search for lower electronic states (93 atoms): 1,651 s on 8 vCPUs (AMD EPYC 9755).", "the phases, bands and saddle relaxed again in PBEsol, in our DFT code, with steps from PET-MAD (93 atoms): 4,186 s on 8 vCPUs (AMD EPYC 9755).", "tighter PBEsol relaxations of the phases in our DFT code (93 atoms): 213 s on 8 vCPUs (AMD EPYC 9755).", "PBEsol single points in our DFT code, with a search for lower electronic states (93 atoms): 779 s on 8 vCPUs (AMD EPYC 9755).", "the phases, bands and saddle relaxed again in LDA, in our DFT code, with steps from PET-MAD (93 atoms): 3,907 s on 8 vCPUs (AMD EPYC 9755).", "tighter LDA relaxations of the phases in our DFT code (93 atoms): 164 s on 8 vCPUs (AMD EPYC 9755).", "LDA single points in our DFT code, with a search for lower electronic states (93 atoms): 410 s on 8 vCPUs (AMD EPYC 9755).", "HSE06 single points in our DFT code, with a search for lower electronic states (93 atoms): 246 s on one H100."]}